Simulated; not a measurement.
{"formula": "La4CoIn", "space_group": "C2/m", "property": "electric field gradients and quadrupole couplings", "method": {"name": "r²SCAN", "program": "dft", "known_error": "In our tests on 74 crystals, 83 quadrupole couplings of various elements lay typically 10% from the measured ones, and within 25% four times in five, though small ones can be far off."}, "notes": ["The gradients are for atoms at rest. Vzz is the tensor's principal value of largest size. A coupling is the size of eQVzz/h, for the isotope's tabulated quadrupole moment Q (Stone, IAEA, INDC(NDS)-0833, 2021). A site's number counts its element's sites in the structure's order.", "Spin–orbit coupling is left out, which can move the gradients at and beside In. In our tests it moved some heavy elements' by next to nothing, and Bi's in Bi₂Se₃ by over half.", "At La1, La2, La3 and Co, a coarser mesh of k-points may change the gradient by up to a quarter, or by 0.04 × 10²¹ V/m² where it is small.", "The remaining notes are on the crystal's structure and ground state.", "r²SCAN puts the magnetic metals Cr, Fe and Co too low in energy beside many of their compounds, so one that has been made can seem unstable, most of all where that element is among its competing phases."], "caution": "Some of these results are doubtful; see the notes after them.", "values": {"sites": {"La1": {"Vzz_1e21_V_per_m2": -10.1, "asymmetry": 0.86, "isotope": "139La", "quadrupole_coupling_size_MHz": 50.5, "highest_NQR_line_MHz": 9.97}, "La2": {"Vzz_1e21_V_per_m2": 12.4, "asymmetry": 0.37, "isotope": "139La", "quadrupole_coupling_size_MHz": 61.8, "highest_NQR_line_MHz": 13.1}, "La3": {"Vzz_1e21_V_per_m2": 10.2, "asymmetry": 0.39, "isotope": "139La", "quadrupole_coupling_size_MHz": 50.9, "highest_NQR_line_MHz": 10.7}, "Co": {"Vzz_1e21_V_per_m2": -10.7, "asymmetry": 0.14, "isotope": "59Co", "quadrupole_coupling_size_MHz": 108, "highest_NQR_line_MHz": 23.1}, "In": {"Vzz_1e21_V_per_m2": 0.99, "asymmetry": 0.47, "Vzz_axis": "towards a neighbouring La", "isotope": "115In", "quadrupole_coupling_size_MHz": 18.5, "highest_NQR_line_MHz": 3.02}}}, "structure": {"cell": {"a": 17.488, "b": 7.188, "c": 6.093, "beta": 109.6}, "sites": [["La", "4g", 0, 0.2441, 0], ["La", "4i", 0.3027, 0, 0.7931], ["La", "8j", 0.1187, 0.2424, 0.6117], ["Co", "4i", 0.4658, 0, 0.6473], ["In", "4i", 0.1922, 0, 0.1945]], "relaxed_in": "r²SCAN", "starting_structure": "a calculated one from the Alexandria database"}, "ground_state": {"method": "r²SCAN", "program": "dft", "energy_above_hull_meV_per_atom": 29, "magnetic_order": "none"}, "notes_on_the_results": {"notes": ["By Löwdin's projections, In's p orbital along the axis of Vzz holds 0.79 electrons, and the two across it 0.82 each on average. These counts move charge from anions to cations, so they compare only between sites with like neighbours, and to about 0.03 electron. In our tests an imbalance of under 0.2 electron followed the gradient poorly.", "Where the asymmetry is near 1, Vzz's sign and axis say little."]}, "run_times": {"this_property": ["r²SCAN single point with electric field gradients, 2 runs (12 atoms): 20 s (243 k-points) and 43 s (576 k-points) on 16 vCPUs (AMD EPYC).", "r²SCAN single point (12 atoms, 243 k-points): 27 s on 16 vCPUs (AMD EPYC).", "Together these used 24 vCPU-minutes."]}}